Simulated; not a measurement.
{"formula": "GaTaO4", "space_group": "P2/c", "property": "point defect", "of": {"defect": "interstitial Ga"}, "method": {"name": "HSE06 supercell at one k-point, with the atoms relaxed from where r²SCAN left them after a search in PBEsol, and corrected for its size, with r²SCAN's changes of energy in a larger supercell of 192 atoms", "program": "VASP 6.6.1, with our DFT code for the band gap and the permittivities, and pydefect 0.10.1 for the correction", "known_error": "This sort of defect wasn't checked systematically, but donors' levels deeper than 0.1 eV were 0.3 eV from measured ones on average, and anion vacancies' 0.5 eV; those tests had no larger supercell and no relaxation in the hybrid."}, "notes": ["Charges from +3 to +1 were calculated, in a supercell of 96 atoms whose images lie 10.7 Å apart. There, at one mean-value k-point, away from Γ, VASP relaxed 18 defect structures with PBEsol, and then, with r²SCAN, the best at each charge that the defect held. A relaxation stops, often at its first step in the second functional, once it is predicted to gain under 4 meV more in the first or 8 meV in the second, and that gain is counted. One that runs out of steps may have up to 50 meV left. The size correction (after Kumagai and Oba) uses a static permittivity of 19 to 26 by axis.", "Each charge's spin was chosen at a k-point that splits degenerate levels, and in PBEsol unless another came close there, so a higher one may be the true one. Only its likeliest places were calculated, so a lower one may have been missed. Only the nearest neighbours are listed, so longer bonds may be left out.", "In such a compound of Ta, HSE06's gap may be too wide as well as too narrow, and the levels' depths err with it.", "The remaining notes are on the crystal's structure and ground state.", "In a wide-gap oxide of Ti, V, Nb, Ta, Mo or W, the gap in r²SCAN is typically 0 to 15% below the measured edge of absorption, by our tests."], "structure": {"cell": {"a": 4.595, "b": 5.574, "c": 4.966, "beta": 90.53}, "sites": [["Ga", "2e", 0, 0.1617, 0.25], ["Ta", "2f", 0.5, 0.6797, 0.25], ["O", "4g", 0.229, 0.1139, 0.9206], ["O", "4g", 0.2718, 0.386, 0.4194]], "relaxed_in": "r²SCAN", "starting_structure": "a calculated one from the Materials Cloud three-dimensional crystals database, as copied in the data set Massive Atomic Diversity"}, "values": {"host_band_gap_eV": 5.18, "stable_charges": [3, 1, 0], "further_charges_may_be_stable": true, "transition_levels": [{"charges": "+3/+1", "above_valence_band_eV": 4.5, "below_conduction_band_eV": 0.69}, {"charges": "+1/0", "above_valence_band_eV": null, "below_conduction_band_eV": null}]}, "ground_state": {"method": "r²SCAN", "program": "our DFT code", "energy_above_hull_meV_per_atom": 0, "magnetic_order": "none"}, "notes_on_the_results": {"notes": ["VASP then relaxed the perfect cell and four of the defect's structures in HSE06, on the same lattice. The perfect cell's atoms moved by up to 0.01 Å, which gained 0.06 eV, and the defect's structures were given the same moves beforehand. The valence-band top is the perfect cell's highest level, moved by r²SCAN's step from its k-point to the true top. The gap of 5.18 eV is HSE06's by our DFT code on r²SCAN's structure, plus the 0.04 eV by which relaxing widened it at the cell's k-point. These values leave out spin–orbit coupling, which hardly changes the ground state's gap.", "With r²SCAN, VASP also relaxed the states that are stable or nearly so in a larger supercell, of 192 atoms whose images lie 13.5 Å apart, and corrected them likewise. That changed their energies by −0.02 eV at +3, −0.07 eV at +2 and −0.08 eV at +1. HSE06 wasn't run in that cell, and its energies at those charges are given the same changes.", "As the Fermi level rises through the gap, the defect's charge goes from +3 to +1, then 0. (+3/+1) lies 4.50 eV above the valence-band top and 0.69 eV below the conduction-band bottom. It takes more than one electron at once, but there the charge +2 lies 0.02 eV higher, so near that a negative U isn't shown. (+1/0) isn't settled: at a charge of 0, its electron might trap itself in so polar a crystal, and no distortion that would trap it was calculated. It isn't known whether the defect can turn negative.", "Counting from the valence-band top, the study from r²SCAN's energies, in HSE06's gap of 5.14 eV on r²SCAN's structure, has (+3/+2) at 4.20 eV; (+2/+1) unsettled at 4.81 eV; (+1/0) not settled. That study's energy at a charge of +2 isn't plain r²SCAN's, whose self-interaction tends to spread a carrier. The trapped electron's energy is taken from its orbital, as calculated in the same structure without that carrier.", "At a charge of +3, it has 6 O at 1.90 to 1.96 Å. At a charge of +1, it has 4 O at 1.89 to 1.98 Å and 1 Ga at 2.23 Å.", "The defect's own relaxation in HSE06 gained 0.02 eV at +3, 0.02 eV at +2 and 0.13 eV at +1. With self-interaction taken out, the study in r²SCAN traps an electron 0.95 eV from the conduction-band bottom, at a charge of +2. Methods can differ by half an eV or more on such a carrier, even on one structure.", "The following capture's numbers are only for information, and aren't settled, since one of its two states isn't counted as stable. At a charge of +1 the defect can capture a hole from the valence-band top, which frees 4.48 eV. The atoms then move, by 10.1 amu^½ Å in mass-weighted distance, and give 2.10 eV to phonons, so the emission peaks at 2.37 eV. Of that relaxation, 0.31 eV is the correction for the cell's size, mostly for the ions' polarisation beyond it. The motion and its forces are only those within the cell. By the forces that set off that motion, the phonons' mean energy is 51 meV, and so the Huang–Rhys factor is 42. That makes the band 0.77 eV wide at half its height in the cold, and 0.89 eV at 300 K. The two states' parabolas cross 0.67 eV up, which is the classical barrier to capture without light. Any error in HSE06's gap passes into these energies. This capture is at the level (+2/+1), 4.48 eV above the valence-band top and 0.71 eV below the conduction-band bottom. That isn't among the levels above, since the state at a charge of +2 misses being stable by 0.02 eV where it comes nearest. In that state, with one unpaired electron and 59% of the atoms' spin on one Ta, it has 6 O at 1.91 to 1.97 Å."]}, "run_times": {"this_property": ["Our DFT code, r²SCAN single point (12 atoms, 72 k-points): 7 s on 4 vCPUs (Intel Xeon 6975P-C).", "Our DFT code, HSE06 single point with band energies (12 atoms, 48 k-points, bands at 11 k-points): 92 s on 16 vCPUs (AMD EPYC).", "Our DFT code, r²SCAN single point with band energies (12 atoms, 160 k-points, bands at 4 k-points): 10 s on 4 vCPUs (AMD EPYC).", "Our DFT code, r²SCAN DFPT Γ-point phonons, permittivity and Born charges with their ground state (12 atoms, 72 k-points, further k-points of its own for the field's response): 22 s on 16 vCPUs (AMD EPYC).", "pydefect, finite-size charge corrections, 38 runs: 2 to 7 s each on 4 vCPUs, summing to 1.8 min.", "Its runs, timed or not, include those on the perfect crystal, and the semilocal search for the defect's structures."]}}